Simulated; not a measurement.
{"formula": "CuNi2TeO6", "space_group": "P1", "property": "spontaneous polarisation and its reversal", "method": {"name": "r²SCAN+U (U = 2.4 eV on Ni), by the Berry phase along a path from a relaxed non-polar structure, at 0 K", "program": "The DFT code, with our own scripts for that structure, the path, the branch and the barrier", "known_error": "The error of these figures isn't known, since our tests against measurement counted no such run."}, "notes": ["References were sought only in the crystal's primitive cell. An antipolar order that needs a larger cell wasn't tried, and could lie far lower, even below the crystal.", "The search can miss a real ferroelectric, as in our tests it did NaNO₂, which reverses by turning its groups.", "The values leave out spin–orbit coupling.", "The remaining notes are on the crystal's structure and ground state.", "r²SCAN binds monovalent Cu in oxides too weakly against divalent Cu and the metal, by about 0.1 eV for each Cu atom in our test against measurement. So it makes Cu₂O unstable against CuO and Cu, though the real one is stable.", "r²SCAN+U can choose the wrong magnetic order, or give one to a crystal that really has none."], "caution": "Some of these results are doubtful; see the notes after them.", "structure": {"cell": {"a": 5.018, "b": 5.156, "c": 5.375, "alpha": 63.18, "beta": 89.52, "gamma": 61.64}, "sites": [["Cu", "1a", 0, 0, 0], ["Ni", "1a", 0.2069, 0.5831, 0.6081], ["Ni", "1a", 0.7246, 0.5607, 0.1343], ["Te", "1a", 0.5148, 0.9733, 0.5324], ["O", "1a", 0.1352, 0.08, 0.3154], ["O", "1a", 0.3012, 0.0914, 0.8074], ["O", "1a", 0.4399, 0.4219, 0.3402], ["O", "1a", 0.5932, 0.5196, 0.794], ["O", "1a", 0.7918, 0.803, 0.3159], ["O", "1a", 0.9039, 0.7929, 0.811]], "relaxed_in": "r²SCAN+U (U = 2.4 eV on Ni)", "starting_structure": "a calculated one from the Alexandria database"}, "values": {"spontaneous_polarisation_μC_per_cm2": null, "switching_barrier_upper_bound_meV_per_atom": null, "polar_well_depth_upper_bound_meV_per_atom": null, "ideal_switching_field_upper_bound_MV_per_cm": null}, "ground_state": {"method": "r²SCAN+U", "program": "dft", "energy_above_hull_meV_per_atom": 31, "magnetic_order": "ferrimagnetic", "kind_of_order_is_decided_in_this_method": false}, "notes_on_the_results": {"notes": ["This run failed a check, so its figures are only in these notes, as calculated, and aren't given as values. The route that was found is so long and so high that it says little of the crystal's own polarisation.", "The polarisation came out as 89.4 μC/cm², along [−1 0.51 −0.07]. The polarisation is the change from the reference, a non-polar structure halfway to the reversed crystal, on the one branch that the Berry phase follows over 18 points of a path from there to the crystal, which are interpolated and not relaxed. It is the charge that this route carries, and one that moves other atoms, or turns whole molecules, can give another size or the opposite sign.", "Relaxed with its symmetry held, the reference has space group P-1, and came out 263 meV per atom above the crystal.", "With its own axes and origin, it has a = 4.765 Å, b = 4.888 Å, c = 5.115 Å, alpha = 104.45°, beta = 105.46° and gamma = 93.59°, with Cu at 1a (0, 0, 0), Ni at 1f (0.5, 0, 0.5), Ni at 1g (0, 0.5, 0.5), Te at 1e (0.5, 0.5, 0), O at 2i (0.2171, 0.7232, 0.1288), O at 2i (0.222, 0.2511, 0.6617) and O at 2i (0.4053, 0.2477, 0.2083).", "From the reference to the crystal, the crystal's sites move along the polarisation by Cu +0.06, Ni1 +1.45, Ni2 +1.40, Te +0.03, O1 −0.11, O2 −0.35, O3 +0.16, O4 −0.05, O5 +0.18 and O6 +0.17 Å, measured from the mean of the O atoms.", "Barrier to reversal: at most 287 meV per atom, at 65% of the way from the crystal to the reference. The points between the two are interpolated and not relaxed, so the hump may be far smaller or absent on a better path, and another route could be easier. Without the hump, the barrier would be the reference's own height.", "Ideal switching field: at most 150 MV/cm, from the path's steepest slope of the energy against the polarisation, with the whole crystal turning over at once. Real crystals switch at far lower fields, by moving the walls between domains, if they don't break down first.", "The path has a gap at every point that was calculated, and the reference's is 0.92 eV.", "The search found only far references, which take a large shear, or a shift of over 1.2 Å for some atom or 0.56 Å as a root mean square. A real crystal may well not switch by so long a route.", "Of five far references that were found, DFT was given only the nearest two.", "The remaining notes are on the crystal's structure and ground state.", "The magnetic order is undecided, since the lowest states are too close to rank with confidence.", "The gap depends on the order: in r²SCAN+U and on the same k-points, another state, with opposed spins and no net moment, has a gap that is 0.12 eV wider.", "The crystal has moments on Cu, which has no U, and in our tests on such compounds the gap in r²SCAN+U was typically a third of HSE06's."]}, "run_times": {"this_property": ["The learned potential PET-OMat, screening of polarisation-switching paths (10 atoms, 5 paths): 34 s on 4 vCPUs (AMD EPYC).", "r²SCAN+U relaxation, 4 runs (10 atoms, 180 k-points, spin-polarised): from 20 s (2 steps) to 62 s (14 steps) on 16 vCPUs (AMD EPYC), summing to 2.7 min.", "r²SCAN+U single point, 2 runs (10 atoms, 392 k-points, spin-polarised): 42 to 46 s each on 16 vCPUs (AMD EPYC).", "r²SCAN+U single point with band energies, 3 runs (10 atoms, 392 k-points, spin-polarised): from 36 s (bands at 29 k-points) to 50 s (bands at 564 k-points) on 16 vCPUs (AMD EPYC), summing to 2.1 min.", "r²SCAN+U single point with Berry-phase polarisation, 19 runs (10 atoms, 7×7×7 k-mesh, spin-polarised): 30 to 67 s each on 16 vCPUs (AMD EPYC), summing to 13 min.", "Together these used 5.3 vCPU-hours."]}}